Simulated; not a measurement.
{"formula": "C15H14O4", "space_group": "P-1", "property": "refractive index and optical absorption", "method": {"name": "r²SCAN+rVV10 by independent particles, moved to HSE06's gap, without excitons, local fields, phonons or spin–orbit coupling", "program": "dft", "known_error": "In our tests on three crystals of molecules or rare-gas atoms the refractive index was 6 to 9% too high, partly because their relaxed cells are denser than the measured ones."}, "notes": ["Local fields, which are strong in a molecule or a molecular ion, would lower the index most along its bonds, and can halve the birefringence, though they hardly changed a carbonate's.", "The onsets rest on HSE06's gap, which is too narrow in such crystals, and leave out excitons, which lower a real edge and so take back much of that error, or reverse it. In our two tests, that gap lay 0.3 and 0.4 eV above the measured edge of absorption.", "The remaining notes are on the crystal's structure and ground state.", "In a crystal of molecules, the gap in r²SCAN+rVV10 was typically 35 to 45% narrower than by G₀W₀ in our tests."], "values": {"refractive_index_at_long_wavelengths": 1.77, "electronic_permittivity": 3.15, "refractive_index_at_589_nm": 1.83, "refractive_index_at_589_nm_by_polarisation": {"at 37° from c": 1.65, "at 31° from b": 1.86, "at 42° from a": 1.97}, "birefringence_at_long_wavelengths": 0.273, "birefringence_at_589_nm": 0.323, "abbe_number": 17, "onset_of_direct_absorption_at_1_per_μm_eV": 4.05, "onset_above_band_gap_eV": 0.03, "onset_of_direct_absorption_at_10_per_μm_eV": 4.05, "direct_absorption_at_589_nm_per_μm": 0, "efficiency_of_an_ideal_solar_cell_0.5_μm_thick_by_direct_absorption_percent": 0.0}, "structure": {"cell": {"a": 7.2, "b": 8.595, "c": 10.429, "alpha": 80.19, "beta": 76.31, "gamma": 85.64}, "sites": [["C", "2i", 0.024, 0.3378, 0.1606], ["C", "2i", 0.0527, 0.4635, 0.2229], ["C", "2i", 0.0799, 0.4097, 0.7705], ["C", "2i", 0.1393, 0.6607, 0.8898], ["C", "2i", 0.1269, 0.2277, 0.4536], ["C", "2i", 0.1663, 0.1162, 0.5575], ["C", "2i", 0.1771, 0.2147, 0.131], ["C", "2i", 0.2169, 0.4729, 0.2852], ["C", "2i", 0.2412, 0.4085, 0.8218], ["C", "2i", 0.272, 0.5351, 0.8803], ["C", "2i", 0.2553, 0.3471, 0.3918], ["C", "2i", 0.3336, 0.1207, 0.6031], ["C", "2i", 0.3698, 0.0059, 0.7201], ["C", "2i", 0.423, 0.3515, 0.4365], ["C", "2i", 0.4615, 0.2397, 0.54], ["H", "2i", -0.0065, 0.2253, 0.423], ["H", "2i", 0.0563, 0.3127, 0.7229], ["H", "2i", 0.063, 0.0274, 0.6079], ["H", "2i", 0.1583, 0.7563, 0.9403], ["H", "2i", 0.2242, 0.0019, 0.0871], ["H", "2i", 0.2504, 1.0103, 0.8068], ["H", "2i", 0.3438, 0.3096, 0.8152], ["H", "2i", 0.3346, 0.7601, 0.129], ["H", "2i", 0.3984, 0.5357, 0.9195], ["H", "2i", 0.5005, 0.0303, 0.7473], ["H", "2i", 0.4096, 0.7536, 0.4245], ["H", "2i", 0.4639, 0.8395, -0.008], ["H", "2i", 0.3823, 0.8847, 0.6994], ["H", "2i", 0.4784, 0.5557, 0.6111], ["O", "2i", 0.116, 0.0841, 0.1081], ["O", "2i", 0.3099, 0.5937, 0.2545], ["O", "2i", 0.3456, 0.2381, 0.1244], ["O", "2i", 0.3636, 0.8605, 0.0692]], "relaxed_in": "r²SCAN+rVV10", "starting_structure": "a measured one from the Crystallography Open Database"}, "ground_state": {"method": "r²SCAN+rVV10", "program": "dft", "energy_above_hull_meV_per_atom": 164, "magnetic_order": "none"}, "notes_on_the_results": {"notes": ["Every transition is moved up by 0.75 eV, which makes the least direct gap 4.05 eV, as in HSE06. The band gap in HSE06 is 4.02 eV, and without phonons nothing is absorbed between the two.", "The transition across r²SCAN+rVV10's least direct gap, at Γ, is allowed: its Kane energy 2|p|²/m is 1.05 eV, as a mean over polarisations.", "Some polarisation reaches 1 per μm at 4.05 eV, and at 4.13 eV all of them do, a spread of 0.08 eV. The first polarisation lies at 49° from b and the last at 52° from a, 86° apart.", "Up to 11 eV, the mean ε₂, smoothed by 0.1 eV, has peaks of 3.1 at 4.1 eV, 3.1 at 5.2 eV, 3.7 at 6.0 eV and 1.3 at 7.5 eV.", "The remaining notes are on the crystal's structure and ground state.", "Its volume ends 9% smaller than in the measured structure from which it began. The calculation leaves out thermal and zero-point expansion."]}, "run_times": {"this_property": ["HSE06 single point with band energies (66 atoms, 12 k-points, bands at 7 k-points): 30 s on 32 vCPUs (Intel Xeon).", "r²SCAN+rVV10 single point with independent-particle optics (66 atoms, 32 k-points, 252 bands, k·p interpolation between the k-points): 1.9 min on 16 vCPUs (Intel Xeon).", "r²SCAN+rVV10 single point with independent-particle optics (66 atoms, 32 k-points, 1 k-point for the optics, 91 empty bands): 46 s on 16 vCPUs (Intel Xeon).", "Together these used 58 vCPU-minutes."]}}